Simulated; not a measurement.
{"formula": "Ni14GaSi", "space_group": "P4/mmm", "property": "relaxed structure and formation energy", "method": {"name": "r²SCAN", "program": "dft", "known_error": "On magnetic metals in our tests, it missed measured formation enthalpies by 0.08 eV per atom and volumes by 2% on average. Its competing phases and elements may have used any of our builds. Put on one zero, their energies agreed within 0.13 meV per atom in nine of ten, but about one magnetic run in fifty ended in another state."}, "notes": ["A learned potential took the relaxation's first steps, and DFT finished it. No distortion of lower symmetry was looked for, except any that an order of spins or orbitals brings, so the crystal may be unstable against one.", "The hull is built from a list of measured and predicted phases of these elements, in the same method. Most of those were relaxed by a learned potential and then loosely by DFT, which in a few left the potential's cell as it was.", "In our tests the cohesive energies of 22 transition metals missed by 0.4 eV per atom on average, and a compound carries its elements' errors in proportion.", "The states at the Fermi level are averaged over about 0.1 eV.", "A label such as Ni1 counts that element's sites, in the structure's order.", "The formation energy is relative to ferromagnetic fcc Ni, α-Ga and diamond Si.", "Our list of phases has no other structure of this formula, so none was compared.", "r²SCAN can give a metal moments that are too large, or that the real one lacks, and can choose the wrong order."], "values": {"formation_energy_eV_per_atom": -0.149, "energy_above_hull_meV_per_atom": 31, "cohesive_energy_eV_per_atom": 4.69, "band_gap_eV": 0.0, "states_at_fermi_level_per_eV_per_atom": 1.17, "unenhanced_sommerfeld_coefficient_mJ_per_K2_per_mol_of_atoms": 2.75, "density_g_per_cm3": 8.95, "volume_Å3_per_atom": 10.66, "magnetic_order": "ferromagnetic", "kind_of_order_is_decided_in_this_method": true, "net_moment_μB_per_formula_unit": 8.04, "dimensions_of_bonding": 3, "is_polar": false, "nearest_neighbours_Å": {"Ni–Ni": 2.44, "Ni–Si": 2.46, "Ni–Ga": 2.48}, "neighbours": {"Ni1, Ni2 and Ni4": "12 Ni at 2.44 to 2.48 Å [cuboctahedron]", "Ni3": "8 Ni at 2.48 Å, 2 Ga at 2.48 Å and 2 Si at 2.48 Å [cuboctahedron]", "Ni5": "10 Ni at 2.44 to 2.50 Å, 1 Si at 2.46 Å and 1 Ga at 2.49 Å [cuboctahedron]", "Ga": "12 Ni (4 at 2.48 and 8 at 2.49 Å) [cuboctahedron]", "Si": "12 Ni (8 at 2.46 and 4 at 2.48 Å) [cuboctahedron]"}, "shortest_distances_of_other_pairs_Å": {"Ga–Si": 3.5}, "lowest_mixture_of_other_formulas": [{"formula": "Ni6GaSi", "space_group": "P4/mmm", "share_of_atoms": 0.5, "formation_energy_eV_per_atom": -0.36, "structure_is_from": "the Materials Project"}, {"formula": "Ni", "share_of_atoms": 0.5}], "energy_above_that_mixture_meV_per_atom": 31}, "structure": {"cell": {"a": 4.954, "c": 6.949}, "sites": [["Ni", "1a", 0, 0, 0], ["Ni", "1c", 0.5, 0.5, 0], ["Ni", "2e", 0, 0.5, 0.5], ["Ni", "2f", 0, 0.5, 0], ["Ni", "8r", 0.2528, 0.2528, 0.2483], ["Ga", "1b", 0, 0, 0.5], ["Si", "1d", 0.5, 0.5, 0.5]], "relaxed_in": "r²SCAN", "before_relaxation": {"source": "a calculated one from the Alexandria database", "space_group": "P4/mmm", "cell": {"a": 5.025, "c": 6.959}, "sites": [["Ni", "1a", 0, 0, 0], ["Ni", "1c", 0.5, 0.5, 0], ["Ni", "2e", 0, 0.5, 0.5], ["Ni", "2f", 0, 0.5, 0], ["Ni", "8r", 0.2532, 0.2532, 0.2495], ["Ga", "1b", 0, 0, 0.5], ["Si", "1d", 0.5, 0.5, 0.5]]}}, "notes_on_the_results": {"notes": ["The relaxed crystal is itself among the listed phases, one from Alexandria."]}, "run_times": {"relaxation_and_ground_state": ["The learned potential PET-OMat, first guess at the structure, which DFT may not use (16 atoms): 9 s on 4 vCPUs (Intel Xeon).", "r²SCAN single point, 9 runs (16 atoms): from 13 s (256 k-points, light settings) to 1.8 min (1,280 k-points) on 4 vCPUs, summing to 6.1 min.", "r²SCAN single point (16 atoms, 256 k-points, spin-polarised, light settings): 3 s on one H100 GPU.", "r²SCAN single point, 6 runs (16 atoms, spin-polarised): from 8 s (256 k-points, light settings) to 23 s (1,280 k-points) on 16 vCPUs (AMD EPYC), summing to 76 s.", "r²SCAN relaxation, 2 runs (16 atoms, 216 k-points): 31 s (7 steps) and 2.1 min (spin-polarised, 5 steps) on 4 vCPUs.", "r²SCAN single point with band energies (16 atoms, 1,280 k-points, bands at 144 k-points, spin-polarised): 5.0 min on 4 vCPUs (Intel Xeon Platinum 8375C).", "Together these used 76 vCPU-minutes and 3 s of an H100."]}}